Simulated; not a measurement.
{"formula": "YSc2Mg", "space_group": "P4/mmm", "property": "optical response and colour of a metal", "method": {"name": "r²SCAN", "program": "dft", "known_error": "In our tests on 21 metals, its reflectance near 633 nm missed the measured one by 4 percentage points in the median, but by 19 to 28 in copper, TiN and AuAl₂, and in an earlier test by 38 in VN."}, "notes": ["The spectrum is that of independent particles, without local fields or spin–orbit coupling. The free electrons' damping isn't calculated, but taken as 0.1 eV. The transitions between bands are smeared by 0.1 eV, and their lifetimes, which would smooth peaks and dips, are left out.", "A reflectance is a flat surface's at normal incidence, and the colour is that of its mirror reflection in daylight. They and ε are means over polarisations. The film is free-standing and has that mean ε, and the sunlight is AM1.5G. The sphere is far smaller than the wavelength, and a value for a range is a mean over photon energy.", "These are the figures of the magnetic order that is given, and can change much with that order. The plasma energy and colour can be far off if the moments are false.", "The lowest plasmon is taken as the first energy at which ε₁ rises through zero with an ε₂ under 2, or under 5 if that zero is sharp. The strongest peak of energy loss can lie far higher. Over 8 eV ε₁ often grazes zero, so the plasmon can be many eV wide, and another zero could have counted. Its energy hasn't been tested against measurement.", "The remaining notes are on the crystal's structure and ground state.", "r²SCAN can give a metal moments that are too large, or that the real one lacks, and can choose the wrong order."], "values": {"unscreened_plasma_energy_of_free_electrons_eV": 2.46, "least_unscreened_plasma_energy_over_polarisations_eV": 1.41, "polarisation_of_plasmon_and_onset": "across c", "lowest_plasmon_eV": 12.14, "interband_onset_eV": null, "reflectance_percent": {"450 nm": 52, "550 nm": 56, "633 nm": 56, "650 nm": 56}, "permittivity_at_633_nm": {"ε1": -3.6, "ε2": 18}, "interband_ε2": {"0.5 eV": 42, "0.75 eV": 47, "1 eV": 30, "1.25 eV": 27, "1.5 eV": 21, "2 eV": 17, "3 eV": 7.7, "5 eV": 4.7}, "plasmonic_quality_−ε1/ε2_at_633_nm": 0.2, "colour_CIELAB": {"L*": 80, "a*": -1, "b*": 3, "C*": 3}, "sunlight_absorbed_by_an_opaque_piece_percent": 43, "daylight_through_a_10_nm_film_percent": 29, "width_of_hyperbolic_range_eV": 0.0, "absorption_of_a_small_sphere_in_water_um2_per_um3": {"400 to 700 nm": 23, "700 to 1350 nm": 6.2}, "mean_interband_ε2_from_800_to_2500_nm": 33}, "structure": {"cell": {"a": 3.503, "c": 8.594}, "sites": [["Y", "1a", 0, 0, 0], ["Sc", "2h", 0.5, 0.5, 0.2714], ["Mg", "1b", 0, 0, 0.5]], "relaxed_in": "r²SCAN", "starting_structure": "a calculated one from the Alexandria database"}, "ground_state": {"method": "r²SCAN", "program": "dft", "energy_above_hull_meV_per_atom": 68, "magnetic_order": "antiferromagnetic"}, "notes_on_the_results": {"notes": ["The free electrons' plasma energy is 2.46 eV (2.8 across c and 1.4 along c). The plasmon is given for light polarised across c, where the crystal conducts best. With the transitions between bands, the lowest plasmon lies at 12.14 eV, where that polarisation's ε₁ rises through zero and ε₂, with the free electrons' part, is 0.24. By axis, the lowest plasmons are: none under 8 eV across c and 4.86 eV (a zero at 1.02 eV is too damped) along c.", "Up to 8 eV, the mean ε₂ of the transitions between bands has a local peak of 6.7 at 5.4 eV. For light polarised across c, the ε₂ of the transitions between bands is already over 1 at 0.3 eV, the lowest energy that is looked at, so no onset is given. A clear window, in which it stays under 1 just above the plasmon, is looked for only where the plasmon lies under 5 eV.", "Between 0.5 and 5 eV, a small sphere of it in water absorbs with its most prominent peak at 4.66 eV, where its cross-section for each volume is 94 μm² per μm³ and ε is −2.3 + 3.3i for the polarisation that absorbs most. The sphere's plasmon needs ε₁ near −3.5 and a small ε₂.", "From 0.3 eV, the lowest energy that is looked at, to 0.80 eV, ε₁ is negative for one polarisation and positive for another, and that is the widest of several such stretches. But to count as hyperbolic it has to be larger in size than ε₂ in both, and no such range is 0.05 eV wide. Within that stretch it comes nearest at 0.47 eV, where ε is −33 + 53i across c and 31 + 48i along c."]}, "run_times": {"this_property": ["r²SCAN single point with independent-particle optics (4 atoms, 1,960 k-points, 980-point k-mesh for the optics, 68 bands, k·p interpolation between the k-points, spin-polarised): 2.9 min on 4 vCPUs (Intel Xeon)."]}}